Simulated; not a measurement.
{"material": "Lu₃Si₅ on ZnTe(001)", "family": "semiconductors under one contact", "design": {"semiconductor": "ZnTe", "face": "(001)", "contact": "Lu3Si5"}, "name": "Lu₃Si₅ on ZnTe(001)", "semiconductor": "ZnTe", "semiconductor_face": "(001)", "contact": "Lu3Si5", "contact_structure": "AlB₂ type with ordered vacancies", "contact_space_group": "P-62m", "spin": "none, so any magnetic order is left out", "terminating_element": null, "segregated_element": null, "method": "Periodic cells of alternating semiconductor and contact, each with two interfaces and its own orientation of the contact, which takes the strain. The learned potential PET-MAD chose each cell's endings and arrangement. Our DFT code then relaxed all but the semiconductor's middle in r²SCAN (PAW, 480 eV). A barrier joins r²SCAN's Fermi level to the bulk's HSE06 band edges through the electrostatic potential in that middle, with spin–orbit coupling in the valence edge. It and the interface energy are means of the cell's two interfaces. The interface energy is against the bulk semiconductor and the strained contact, whose strain energy is the learned potential's, at the chemical potentials given, which are in the middle of any range that is left free, and against the pure element for any added atoms. That with no reservoir has each cell at the potentials that favour it least, of those that the two crystals allow. A relaxation has settled once its forces are under 0.12 eV/Å and the next step promises under 0.03 eV, or once they are under 0.35 eV/Å and two steps have gained under 0.03 eV.", "check_against_measurements": {"summary": "The calculated electron barriers were compared with 84 published values, for cleanly laid metals and a few silicides on 16 semiconductors, and their difference between two semiconductors under one contact was 0.42 eV off (root mean square), or 0.38 eV without two partly finished cases. Diamond, SiC, GaN and ZnO were then set aside, as their barriers had been 0.6 to 1.2 eV off in separate checks of changing the contact, and on the other eleven it was 0.30 eV off, against 0.58 eV for predicting none, with barriers that were 0.16 eV too low on average, and nearly 0.4 eV on ZnS, ZnTe and CdTe. The difference between two contacts on one III–V crystal was worse than predicting none, and so was that between two nitrides or other such compounds on Si or Ge. On Ge, counting a later comparison, six of the seven contacts that were calculated under 0.35 eV measure 0.49 to 0.60. The ordered alloys, InAs, GaSb, AlSb, AlP, BP, BAs, BeTe, CdSe, the polar faces of CdS, compound contacts on any of these but Si and Ge, hole barriers, interface energies and the effect of changing the face are unchecked.", "properties": {"electron barrier": {"bar": "missed, with an error in a change of 0.42 eV, against a bar of 0.40 and 1.50 for predicting no change, once two partly finished cases are counted", "least_change_taken_as_resolved": "0.45 eV"}}, "failed": {"a barrier's change between two contacts on one III–V crystal": "an error in a change of 0.22 eV, against a bar of 0.40 and 0.17 for predicting no change", "a barrier's change between two nitrides or other such compounds on Si or Ge": "an error in a change of 0.36 eV, against a bar of 0.40 and 0.26 for predicting no change"}}, "notes": ["the 4f electrons of Lu are held in the core, as for a trivalent atom", "every interface is clean and at 0 K; the search lets the outer 3 to 4 Å of each crystal mix, which for a reactive metal can take up most or all of the contact, as that may be only 11 Å thick", "the search is short and can miss the lowest arrangement, and the barriers have no image lowering or band bending", "the k-mesh is shifted to leave out the zone's centre, so states at a band's very edge aren't sampled; a negative barrier means that the Fermi level lies in the band, and its size is rough", "VASP supplied the band edges' small steps from the k-mesh to the true extrema, and the spin–orbit shift"], "caution": "Some of these results are doubtful; see the notes after them.", "electron_barrier_eV": 1.24, "hole_barrier_eV": 0.72, "hse06_band_gap_eV": 1.96, "interface_energy_J_per_m2": 0.24, "interface_energy_with_no_reservoir_J_per_m2": 0.89, "values_are": "means over the cells", "cells_without_a_result": 0, "barrier_standard_error_eV": 0.23, "barrier_standard_error_is": "from the difference between a cell's two interfaces", "chemical_potentials_against_the_elements_eV": {"Zn": -0.57, "Te": -0.57, "Lu": -0.87, "Si": -0.52}, "cells": [{"contact_face": "(10-10)", "contact_strains_percent": [0.4, -5.1], "area_angstrom2": 74.8, "formula": "Lu29Si41Te36Zn32", "electron_barrier_eV": 1.24, "hole_barrier_eV": 0.72, "interface_energy_J_per_m2": 0.24, "rough_electron_barriers_at_the_semiconductors_upper_and_lower_faces_from_the_field_in_its_middle_eV": [1.47, 1.01], "k_mesh": [4, 2, 1], "largest_force_eV_per_angstrom": 0.06, "relaxation_settled": true, "thickest_mixed_layer_angstrom": 1.6, "contact_atoms": 70, "contact_atoms_over_3.6_angstrom_from_the_semiconductors": 58, "structure_from_the_learned_potential": {"lattice_angstrom": [[4.324, 4.324, 0.0], [-8.647, 8.647, 0.0], [0.2, 0.191, 44.612]], "species": ["Lu", "Lu", "Lu", "Si", "Si", "Si", "Si", "Si", "Si", "Si", "Lu", "Lu", "Lu", "Lu", "Te", "Te", "Te", "Te", "Zn", "Zn", "Zn", "Zn", "Te", "Te", "Te", "Te", "Zn", "Zn", "Zn", "Zn", "Te", "Te", "Te", "Te", "Zn", "Zn", "Zn", "Zn", "Te", "Te", "Te", "Te", "Zn", "Zn", "Zn", "Zn", "Te", "Te", "Te", "Te", "Zn", "Zn", "Zn", "Zn", "Te", "Te", "Te", "Te", "Zn", "Zn", "Zn", "Zn", "Te", "Te", "Te", "Te", "Zn", "Zn", "Zn", "Zn", "Te", "Te", "Te", "Te", "Zn", "Zn", "Zn", "Te", "Lu", "Te", "Te", "Te", "Zn", "Lu", "Lu", "Lu", "Si", "Si", "Si", "Si", "Si", "Lu", "Lu", "Si", "Lu", "Si", "Si", "Si", "Si", "Lu", "Lu", "Lu", "Si", "Si", "Si", "Si", "Si", "Si", "Si", "Si", "Si", "Lu", "Lu", "Lu", "Lu", "Lu", "Lu", "Si", "Si", "Si", "Si", "Si", "Si", "Lu", "Lu", "Lu", "Si", "Si", "Si", "Si", "Si", "Si", "Si", "Si", "Si", "Lu", "Lu", "Lu"], "cartesian_positions_angstrom": [[-1.59, 5.834, -17.459], [-4.429, 8.669, -17.434], [1.292, 2.878, -17.368], [-1.615, 8.637, -17.318], [-4.564, 11.409, -17.095], [-7.229, 8.705, -16.834], [-4.313, 5.982, -16.846], [-1.551, 3.01, -16.702], [1.138, 5.618, -16.769], [-2.605, 7.656, -15.417], [-2.389, 10.564, -15.306], [0.285, 8.01, -15.286], [3.492, 4.85, -15.232], [-0.339, 4.451, -14.682], [-4.341, 6.197, -13.243], [-4.387, 11.118, -13.18], [0.035, 2.192, -12.886], [0.051, 6.527, -12.713], [-2.177, 10.829, -11.652], [-6.369, 10.798, -11.428], [-2.32, 6.48, -11.45], [-2.07, 2.159, -11.246], [-2.232, 8.696, -10.026], [-6.431, 8.608, -10.005], [2.197, 4.278, -9.866], [-2.172, 4.369, -9.866], [-0.074, 8.659, -8.432], [-4.321, 8.65, -8.408], [-8.573, 8.628, -8.407], [0.011, 4.338, -8.355], [0.008, 2.147, -6.887], [-0.006, 6.514, -6.883], [-4.333, 6.487, -6.893], [-4.314, 10.802, -6.88], [-2.162, 10.809, -5.35], [2.162, 2.162, -5.35], [2.162, 6.486, -5.35], [-2.162, 6.486, -5.35], [-6.486, 8.647, -3.822], [2.162, 4.324, -3.822], [-2.162, 4.324, -3.822], [-2.162, 8.647, -3.822], [0.0, 8.647, -2.293], [-4.324, 8.647, -2.293], [4.324, 4.324, -2.293], [0.0, 4.324, -2.293], [-4.324, 6.486, -0.764], [-4.324, 10.809, -0.764], [0.0, 2.162, -0.764], [0.0, 6.486, -0.764], [2.162, 6.486, 0.764], [-2.162, 6.486, 0.764], [-2.162, 10.809, 0.764], [2.162, 2.162, 0.764], [-2.162, 4.324, 2.293], [-2.162, 8.647, 2.293], [-6.486, 8.647, 2.293], [2.162, 4.324, 2.293], [4.324, 4.324, 3.822], [0.0, 4.324, 3.822], [0.0, 8.647, 3.822], [-4.324, 8.647, 3.822], [0.0, 2.162, 5.35], [0.0, 6.486, 5.35], [-4.324, 6.486, 5.35], [-4.324, 10.809, 5.35], [-2.174, 10.966, 6.897], [2.161, 2.051, 6.924], [2.17, 6.419, 6.858], [-2.173, 6.518, 6.833], [-2.116, 4.33, 8.305], [-2.226, 8.688, 8.37], [-6.264, 8.645, 8.541], [2.194, 4.282, 8.418], [0.05, 8.493, 9.686], [-8.498, 8.67, 9.819], [0.005, 4.37, 9.863], [-0.256, 2.186, 11.319], [-2.713, 8.542, 11.295], [-0.323, 6.51, 11.391], [-4.53, 6.108, 11.664], [-4.363, 11.133, 11.787], [1.715, 2.8, 12.998], [-3.73, 3.781, 13.785], [3.782, 4.958, 13.942], [-6.576, 6.68, 14.076], [-2.294, 8.082, 14.085], [-6.387, 9.439, 14.287], [-1.014, 3.401, 14.464], [-3.846, 6.406, 14.694], [1.615, 6.049, 15.712], [-1.36, 5.925, 15.897], [1.438, 3.078, 15.93], [-4.35, 11.611, 15.973], [-4.293, 8.799, 16.048], [-1.242, 8.984, 15.973], [-7.083, 8.949, 16.472], [-1.177, 3.285, 16.857], [-3.892, 6.279, 17.145], [-3.675, 3.634, 17.971], [-6.584, 6.571, 17.975], [-0.825, 0.752, 17.936], [0.498, 4.968, 17.893], [-2.28, 7.924, 17.885], [-5.376, 10.653, 17.959], [-1.235, 3.209, 19.422], [-4.194, 6.036, 19.598], [-7.02, 9.012, 19.378], [1.433, 5.905, 19.888], [-1.489, 8.743, 19.936], [-4.316, 11.682, 19.873], [-1.4, 5.938, 19.96], [-4.297, 8.835, 19.956], [1.496, 3.086, 19.985], [-3.55, 3.798, 21.658], [-6.434, 6.673, 21.652], [-0.676, 0.924, 21.643], [-0.717, 3.75, 21.755], [-3.575, 6.651, 21.803], [-6.5, 9.511, 21.722], [0.921, 5.384, 22.238], [-1.949, 8.273, 22.288], [-4.868, 11.147, 22.176], [-1.499, 5.801, 23.649], [-4.426, 8.734, 23.623], [1.352, 2.956, 23.655], [-1.763, 2.685, 23.661], [-4.653, 5.576, 23.645], [-7.565, 8.466, 23.639], [0.902, 5.359, 25.242], [-1.975, 8.267, 25.029], [-4.864, 11.15, 25.144], [-0.729, 3.722, 25.579], [-3.604, 6.646, 25.496], [-6.499, 9.523, 25.521], [-3.542, 3.794, 25.628], [-6.445, 6.698, 25.605], [-0.685, 0.902, 25.684]]}, "structure_relaxed_in_r2scan": {"lattice_angstrom": [[4.324, 4.324, 0.0], [-8.647, 8.647, 0.0], [0.172, 0.217, 44.628]], "species": ["Lu", "Lu", "Lu", "Si", "Si", "Si", "Si", "Si", "Si", "Si", "Lu", "Lu", "Lu", "Lu", "Te", "Te", "Te", "Te", "Zn", "Zn", "Zn", "Zn", "Te", "Te", "Te", "Te", "Zn", "Zn", "Zn", "Zn", "Te", "Te", "Te", "Te", "Zn", "Zn", "Zn", "Zn", "Te", "Te", "Te", "Te", "Zn", "Zn", "Zn", "Zn", "Te", "Te", "Te", "Te", "Zn", "Zn", "Zn", "Zn", "Te", "Te", "Te", "Te", "Zn", "Zn", "Zn", "Zn", "Te", "Te", "Te", "Te", "Zn", "Zn", "Zn", "Zn", "Te", "Te", "Te", "Te", "Zn", "Zn", "Zn", "Te", "Lu", "Te", "Te", "Te", "Zn", "Lu", "Lu", "Lu", "Si", "Si", "Si", "Si", "Si", "Lu", "Lu", "Si", "Lu", "Si", "Si", "Si", "Si", "Lu", "Lu", "Lu", "Si", "Si", "Si", "Si", "Si", "Si", "Si", "Si", "Si", "Lu", "Lu", "Lu", "Lu", "Lu", "Lu", "Si", "Si", "Si", "Si", "Si", "Si", "Lu", "Lu", "Lu", "Si", "Si", "Si", "Si", "Si", "Si", "Si", "Si", "Si", "Lu", "Lu", "Lu"], "cartesian_positions_angstrom": [[-1.565, 5.831, -17.521], [-4.388, 8.626, -17.488], [1.325, 2.85, -17.434], [-1.595, 8.586, -17.36], [-4.542, 11.364, -17.091], [-7.202, 8.678, -16.836], [-4.337, 5.904, -16.944], [-1.526, 2.991, -16.689], [1.176, 5.594, -16.704], [-2.557, 7.655, -15.424], [-2.342, 10.502, -15.31], [0.26, 8.015, -15.257], [3.532, 4.795, -15.195], [-0.351, 4.509, -14.631], [-4.365, 6.217, -13.234], [-4.394, 11.084, -13.202], [0.043, 2.206, -12.908], [0.02, 6.559, -12.664], [-2.211, 10.829, -11.658], [-6.367, 10.807, -11.438], [-2.345, 6.496, -11.447], [-2.068, 2.172, -11.274], [-2.254, 8.706, -10.004], [-6.441, 8.612, -10.004], [2.199, 4.29, -9.872], [-2.183, 4.374, -9.861], [-0.086, 8.658, -8.438], [-4.337, 8.655, -8.399], [-8.578, 8.637, -8.41], [0.006, 4.346, -8.365], [0.007, 2.156, -6.886], [-0.007, 6.515, -6.879], [-4.336, 6.487, -6.889], [-4.318, 10.811, -6.876], [-2.162, 10.809, -5.35], [2.162, 2.162, -5.35], [2.162, 6.486, -5.35], [-2.162, 6.486, -5.35], [-6.486, 8.647, -3.822], [2.162, 4.324, -3.822], [-2.162, 4.324, -3.822], [-2.162, 8.647, -3.822], [0.0, 8.647, -2.293], [-4.324, 8.647, -2.293], [4.324, 4.324, -2.293], [0.0, 4.324, -2.293], [-4.324, 6.486, -0.764], [-4.324, 10.809, -0.764], [0.0, 2.162, -0.764], [0.0, 6.486, -0.764], [2.162, 6.486, 0.764], [-2.162, 6.486, 0.764], [-2.162, 10.809, 0.764], [2.162, 2.162, 0.764], [-2.162, 4.324, 2.293], [-2.162, 8.647, 2.293], [-6.486, 8.647, 2.293], [2.162, 4.324, 2.293], [4.324, 4.324, 3.822], [0.0, 4.324, 3.822], [0.0, 8.647, 3.822], [-4.324, 8.647, 3.822], [0.0, 2.162, 5.35], [0.0, 6.486, 5.35], [-4.324, 6.486, 5.35], [-4.324, 10.809, 5.35], [-2.182, 10.988, 6.914], [2.157, 2.066, 6.923], [2.17, 6.412, 6.853], [-2.172, 6.54, 6.836], [-2.098, 4.336, 8.27], [-2.248, 8.705, 8.353], [-6.287, 8.682, 8.544], [2.216, 4.295, 8.425], [0.06, 8.561, 9.622], [-8.498, 8.757, 9.874], [0.013, 4.406, 9.831], [-0.263, 2.28, 11.41], [-2.663, 8.506, 11.306], [-0.272, 6.57, 11.319], [-4.608, 6.207, 11.528], [-4.315, 11.168, 11.809], [1.836, 2.673, 12.932], [-3.757, 3.784, 13.77], [3.908, 4.91, 13.95], [-6.528, 6.683, 14.132], [-2.23, 8.105, 14.099], [-6.316, 9.42, 14.304], [-1.304, 3.078, 15.195], [-3.798, 6.421, 14.613], [1.349, 5.681, 15.176], [-1.411, 5.951, 15.962], [1.478, 2.987, 15.985], [-4.311, 11.598, 15.99], [-4.243, 8.794, 16.058], [-1.264, 8.912, 16.084], [-7.028, 8.914, 16.513], [-0.846, 3.595, 17.56], [-4.002, 6.234, 17.018], [-3.666, 3.666, 18.016], [-6.607, 6.516, 18.009], [-0.762, 0.763, 17.904], [0.792, 5.229, 17.65], [-2.358, 7.856, 17.941], [-5.355, 10.625, 17.954], [-1.398, 3.04, 19.754], [-4.208, 6.056, 19.548], [-7.03, 8.947, 19.434], [1.318, 5.774, 19.962], [-1.455, 8.722, 19.94], [-4.365, 11.669, 19.89], [-1.437, 5.876, 19.849], [-4.278, 8.836, 20.013], [1.428, 3.04, 19.822], [-3.54, 3.78, 21.62], [-6.436, 6.682, 21.593], [-0.68, 0.913, 21.6], [-0.644, 3.796, 21.813], [-3.582, 6.614, 21.773], [-6.505, 9.522, 21.714], [0.987, 5.423, 22.44], [-1.972, 8.251, 22.261], [-4.876, 11.138, 22.191], [-1.539, 5.776, 23.642], [-4.459, 8.705, 23.619], [1.35, 2.91, 23.658], [-1.709, 2.729, 23.656], [-4.654, 5.58, 23.636], [-7.53, 8.506, 23.629], [0.89, 5.351, 25.267], [-1.982, 8.257, 25.011], [-4.862, 11.134, 25.123], [-0.728, 3.715, 25.572], [-3.607, 6.642, 25.466], [-6.487, 9.512, 25.515], [-3.544, 3.796, 25.676], [-6.447, 6.692, 25.656], [-0.666, 0.894, 25.765]]}}], "notes_on_the_results": {"known_limit": "Where our DFT code holds a lanthanide's 4f shell in the core, it uses pslibrary's PAW files with an added f projector. That projector was set by agreement with VASP, so a repeat in VASP isn't wholly independent. ", "notes": ["in cell 1 the two interfaces together are rich in the semiconductor's anions, as the search could choose among a face's endings and add atoms; a real contact with fewer to draw on could have another barrier", "in its cell the two crystals have mixed, so the interface isn't abrupt: the barrier there is that of the mixed layer found, and not of the contact's own crystal and face, and the interface energy includes the heat of that reaction, as far as this thin cell and short search let it go", "the search could add or remove atoms at the chemical potentials given, as if from a reservoir, and the interface energy includes what that gained; had the two crystals been their only source, with pure elements left over, the same cells would give 0.89 J/m², or less if those elements reacted in turn", "the calculated gap is 0.2 to 0.4 eV narrower than the measured one"]}, "run_times": ["structure search with the learned potential PET-MAD (138 atoms): 752 s on 16 vCPUs (AMD EPYC).", "r²SCAN relaxation in our DFT code (138 atoms): 1,419 s on 16 vCPUs (AMD EPYC).", "r²SCAN single point in our DFT code (138 atoms): 581 s on 16 vCPUs (AMD EPYC)."]}